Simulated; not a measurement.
{"formula": "YPdTeO6", "space_group": "P-31c", "property": "relaxed structure and formation energy", "method": {"name": "r²SCAN", "program": "dft", "known_error": "On oxides and halides in our tests, it missed measured formation enthalpies by 0.07 eV per atom and volumes by 1% on average. Its competing phases and elements may have used any of our builds. Put on one zero, their energies agreed within 0.13 meV per atom in nine of ten, but about one magnetic run in fifty ended in another state."}, "notes": ["A learned potential took the relaxation's first steps, and DFT finished it. No distortion of lower symmetry was looked for, except any that an order of spins or orbitals brings, so the crystal may be unstable against one.", "The values with spin–orbit coupling rest on a further run, with no atom moved and the spins started along c. All the others leave it out.", "The hull is built from a list of measured and predicted phases of these elements, in the same method. Most of those were relaxed by a learned potential and then loosely by DFT, which in a few left the potential's cell as it was.", "In our tests the cohesive energies of 22 transition metals missed by 0.4 eV per atom on average, and a compound carries its elements' errors in proportion.", "Our list of phases has no other structure of this formula, so none was compared.", "r²SCAN can choose the wrong magnetic order, or give one to a crystal that really has none."], "caution": "Some of these results are doubtful; see the notes after them.", "values": {"formation_energy_eV_per_atom": -1.727, "energy_above_hull_meV_per_atom": 16, "cohesive_energy_eV_per_atom": 4.79, "band_gap_eV": 0.75, "gap_is_direct": false, "least_direct_gap_eV": 0.85, "density_g_per_cm3": 6.03, "volume_Å3_per_atom": 12.81, "magnetic_order": "antiferromagnetic", "kind_of_order_is_decided_in_this_method": true, "net_moment_μB_per_formula_unit": 0.0, "formation_energy_with_spin_orbit_eV_per_atom": -1.72, "band_gap_with_spin_orbit_eV": 0.75, "dimensions_of_bonding": 3, "is_polar": false, "nearest_neighbours_Å": {"Te–O": 1.93, "Pd–O": 2.1, "Y–O": 2.29}, "neighbours": {"Y": "6 O at 2.29 Å [YO₆ octahedron]", "Pd": "6 O at 2.10 Å [PdO₆ octahedron, angles 78 to 96°]", "Te": "6 O at 1.93 Å [TeO₆ octahedron]", "O": "1 Te at 1.93 Å, 1 Pd at 2.10 Å and 1 Y at 2.29 Å"}, "shortest_distances_of_other_pairs_Å": {"Y–Pd": 3.88}, "lowest_mixture_of_other_formulas": [{"formula": "Y2TeO6", "space_group": "P2_12_12_1", "share_of_atoms": 0.5, "formation_energy_eV_per_atom": -2.789, "structure_is_from": "the Materials Project"}, {"formula": "Pd2O3", "space_group": "Cmmm", "share_of_atoms": 0.278, "formation_energy_eV_per_atom": -0.51, "structure_is_from": "OQMD"}, {"formula": "TeO3", "space_group": "R-3c", "share_of_atoms": 0.222, "formation_energy_eV_per_atom": -0.932, "structure_is_from": "the Materials Project"}], "energy_above_that_mixture_meV_per_atom": 16}, "structure": {"cell": {"a": 5.25, "c": 9.664}, "sites": [["Y", "2b", 0, 0, 0], ["Pd", "2c", "1/3", "2/3", 0.25], ["Te", "2d", "2/3", "1/3", 0.25], ["O", "12i", 0.024, 0.3674, 0.6377]], "relaxed_in": "r²SCAN", "before_relaxation": {"source": "a calculated one from the Alexandria database", "space_group": "P-31c", "cell": {"a": 5.31, "c": 9.769}, "sites": [["Y", "2b", 0, 0, 0], ["Pd", "2c", "1/3", "2/3", 0.25], ["Te", "2d", "2/3", "1/3", 0.25], ["O", "12i", 0.0232, 0.3674, 0.6371]]}}, "notes_on_the_results": {"notes": ["Through its 6 O, Y shares corners with 6 Pd and 6 Te. Through its 6 O, Pd shares edges with 3 Te, and corners with 6 Y. Through its 6 O, Te shares edges with 3 Pd, and corners with 6 Y.", "The formation energy is relative to hcp Y (ferromagnetic in r²SCAN, unlike the real metal; the moments lower that metal by about 40 meV per Y atom), fcc Pd (ferromagnetic in r²SCAN, unlike the real metal; the moments lower that metal by about 10 meV per Pd atom), trigonal Te and O₂ molecules.", "A distortion to a lower symmetry strains the crystal by up to 1.9% and shifts atoms by up to 0.07 Å, which is averaged out in the structure that is given. Before that averaging, Pd has 6 O (2 at 2.00, 2 at 2.13 and 2 at 2.16 Å).", "The band gap is indirect, from A to M. The least direct gap lies at a point near k = (0.17, 0.17, 0.33). Here k is in the reciprocal axes of the conventional cell.", "Without a U, the gap in r²SCAN of a compound with moments on an open d shell can be several times too narrow."]}, "run_times": {"relaxation_and_ground_state": ["The learned potential PET-MAD, first guess at the structure, which DFT may not use (18 atoms): 17 s on 4 vCPUs (AMD EPYC).", "r²SCAN single point, 5 runs (18 atoms): from 11 s (150 k-points, light settings) to 25 s (150 k-points, spin-polarised, light settings) on 4 vCPUs (AMD EPYC), summing to 85 s.", "r²SCAN single point, 18 runs (spin-polarised): from 8 s (18 atoms, 192 k-points, light settings) to 43 s (36 atoms, 96 k-points, light settings) on 16 vCPUs (AMD EPYC), summing to 5.8 min.", "r²SCAN relaxation, 2 runs (18 atoms, spin-polarised): 13 s (196 k-points, 5 steps) and 39 s (160 k-points, 11 steps) on 16 vCPUs (AMD EPYC).", "r²SCAN single point with band energies, 3 runs (18 atoms, spin-polarised): from 12 s (48 k-points, bands at 12 k-points) to 79 s (160 k-points, bands at 181 k-points) on 16 vCPUs (AMD EPYC), summing to 2.0 min.", "r²SCAN+SOC single point with band energies (18 atoms, 48 k-points, bands at 12 k-points): 1.8 min on 16 vCPUs (AMD EPYC).", "Together these used 2.9 vCPU-hours."]}}